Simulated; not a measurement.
{"formula": "CaAu9Bi2", "space_group": "R-3m", "property": "orbital make-up of the electronic states", "method": {"name": "r²SCAN, with Löwdin's projections of the states", "program": "our DFT code", "known_error": "In our tests on 61 crystals, our DFT code and VASP agreed within 0.05 eV on a centre and 1 point on a share nine times in ten, but another choice of orbitals often changes a share by 10 to 60% of itself, and typically moves a centre by 0.1 eV, or by 0.3 for an early metal's d and 0.7 for a metal's p."}, "notes": ["Our DFT code projects the states on free atoms' orbitals, made orthogonal by Löwdin's method, and our own script averages over energy, so counts and shares are approximate.", "A shell's centre is the mean energy of the middle 80% of its filled states, over all its element's atoms, and its marks are the means around their 10% and 90% points. Its count includes its share of the bonds, so a formally empty shell has one too.", "Energies are from the Fermi level, and states are counted down to −12 eV, or −17 for Bi 6s and Bi 6p. A shell may have gaps between its marks, so its centre is a mean and needn't be a level. Weight in a distant band can pull a mark far out, and the centre too.", "Densities of states are of both spins, and are converged to about 5%, except beside narrow peaks and in dips. Those at the Fermi level are averaged over about 0.1 eV, so beside a steep edge they take in its tail.", "The empty d shell of Ca is projected on for the shares, and not for the counts.", "The d shell of Ca is wide enough to take in part of the neighbours' states, so its weight at the Fermi level can be too high.", "These states are calculated without spin–orbit coupling, which would split Au 5d and Bi 6p."], "caution": "Some of these results are doubtful; see the notes after them.", "values": {"filled_shells": {"Au 5d": {"electrons_per_atom": 9.8, "centre_eV": -4.4, "lower_mark_eV": -6.2, "upper_mark_eV": -2.6}, "Bi 6s": {"electrons_per_atom": 2.0, "centre_eV": -10.84, "lower_mark_eV": -12.5, "upper_mark_eV": -4.5}, "Bi 6p": {"electrons_per_atom": 3.3, "centre_eV": -3.14, "lower_mark_eV": -6.8, "upper_mark_eV": -0.5}}, "states_at_the_fermi_level_per_eV_per_atom": 0.37, "mean_states_per_eV_per_atom_in_ranges_from_the_fermi_level": {"−1.5 to 0 eV": 0.36, "−0.3 to 0 eV": 0.33, "0 to 0.3 eV": 0.33, "0 to 1.5 eV": 0.32}, "shares_at_the_fermi_level_percent": {"Bi 6p": 31, "Au 5d": 18, "Ca 3d": 7, "Bi 6s": 1, "the rest": 43}, "states_at_the_fermi_level_per_eV_per_atom_of_its_element": {"Ca 3d": 0.32, "Au 5d": 0.087, "Bi 6s": 0.031, "Bi 6p": 0.67}}, "structure": {"cell": {"a": 5.613, "c": 27.903}, "sites": [["Ca", "3a", 0, 0, 0], ["Au", "3b", 0, 0, 0.5], ["Au", "6c", 0, 0, 0.3333], ["Au", "18h", 0.1657, 0.8343, 0.2508], ["Bi", "6c", 0, 0, 0.148]], "relaxed_in": "r²SCAN", "starting_structure": "a calculated one from the Alexandria database"}, "ground_state": {"method": "r²SCAN", "program": "our DFT code", "energy_above_hull_meV_per_atom": 35, "magnetic_order": "none"}, "notes_on_the_results": {"notes": ["Within 1.5 eV of the Fermi level the density of states, per eV and atom and averaged over about 0.1 eV, is highest (0.63) at the lower end of that range. Within 1.5 eV of the Fermi level it is lowest (0.23) at the upper end of that range.", "The rest of the states lies in shells that aren't named, such as most elements' outer s, or in no orbital, as between the atoms. At the Fermi level it is so large that the named shells are a poor description. Most metals' empty p shells aren't projected on, so their neighbours' counts and shares take in part of that weight."]}, "run_times": {"this_property": ["Our DFT code, r²SCAN single point with density of states, 2 runs (12 atoms, 8×8×8 k-mesh, 14×14×14 k-mesh for the density of states): 68 to 81 s each on 16 vCPUs (Intel Xeon).", "Of these, the runs added for the analysis of the shells (methods run: r²SCAN) used 18 vCPU-minutes.", "Of these, the runs added for the analysis of the Fermi level (methods run: r²SCAN) used 22 vCPU-minutes.", "A calculation may also rest on runs that weren't added for it."]}}